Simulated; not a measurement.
{"formula": "NdPdSb", "space_group": "P6_3/mmc", "property": "pair of antisites", "of": {"defect": "two of Nd, Pd and Sb on each other's sites", "charge": 0}, "method": {"name": "r²SCAN supercell, relaxed in a fixed cell", "program": "our DFT code", "known_error": "It wasn't checked against measurement; in our tests larger cells changed it by up to 0.52 eV, and may change it by more where the two atoms aren't neighbours or leave their sites."}, "notes": ["The values leave out spin–orbit coupling.", "The remaining notes are on the crystal's structure and ground state.", "A real form can lie above another if it is made at high pressure or temperature. DFT can also misrank two forms, as r²SCAN puts rutile above anatase, and hcp Co above bcc.", "Nd is calculated as trivalent, with its 4f electrons held in the core, so their moment and levels are left out. Its PAW file is pslibrary's, regenerated with an added f projector that was set by agreement with VASP.", "The ground state's values with spin–orbit coupling are our DFT code's without it, plus the changes that VASP finds in r²SCAN, since our DFT code can't add it with our PAW files that hold 4f electrons in the core."], "structure": {"cell": {"a": 4.584, "c": 8.05}, "sites": [["Nd", "2a", 0, 0, 0], ["Pd", "2c", "1/3", "2/3", 0.25], ["Sb", "2d", "1/3", "2/3", 0.75]], "relaxed_in": "r²SCAN", "starting_structure": "a calculated one from the Materials Project"}, "values": {"energy_to_exchange_two_nearby_atoms_eV": null}, "ground_state": {"method": "r²SCAN", "program": "our DFT code", "energy_above_hull_meV_per_atom": 37, "magnetic_order_without_4f_moments": "none"}, "notes_on_the_results": {"notes": ["Its energy isn't settled. A pair that lies 2.44 eV above the cheapest fails a check. The crystal itself has a lower form, into which the defect lets it relax. With both atoms back on their own sites, the supercell of 48 atoms relaxes to 7 meV per atom under the crystal, or 0.34 eV in all. There Pd has moved furthest, by 0.33 Å, and to within 0.1 Å the space group is P6_3mc. In a metal, so small a gain may come from the sampling of k-points. In a supercell of 48 atoms that repeats every 11.3 Å, the calculation gave 2.67 eV for the exchange of Pd–Sb (2.65 Å). A lone swap's energy in this crystal may be very different, so nothing here counts as a value. A learned potential (PET-OMat) finds the crystal itself ready to distort, which may be its own error, so DFT started from the undistorted crystal. Other minima weren't looked for, and one may be lower. Nd–Pd (3.32 Å) doesn't count, since on relaxing one of the two atoms goes back to its own site. But the exchange of Nd–Pd (3.32 Å) then leaves another defect, with an atom of Pd 1.5 Å from the nearest Pd site. That takes only about 0.7 eV, on the relaxation's k-points and with no further check, so the crystal may disorder more easily than its swap suggests.", "The remaining notes are on the crystal's structure and ground state.", "The crystal lies 37 meV per atom above another structure of this formula, one built by analogy with a form of YPdSb, in space group F-43m."]}, "run_times": {"this_property": ["The learned potential PET-OMat, relaxations of a supercell with an antisite pair, 2 runs (48 atoms): 33 s (1 defect position) and 45 s (3 defect positions) on 16 vCPUs (AMD EPYC).", "Our DFT code, r²SCAN relaxation in a fixed cell, 6 runs (48 atoms, 16 k-points): from 55 s (4 steps) to 4.2 min (18 steps) on 16 vCPUs (AMD EPYC), summing to 13 min.", "Our DFT code, r²SCAN single point, 11 runs (48 atoms): from 69 s (16 k-points, spin-polarised) to 5.1 min (5×5×5 k-mesh) on 16 vCPUs (AMD EPYC), summing to 28 min.", "Our DFT code, r²SCAN single point, 2 runs (6 atoms): 9 s (128 k-points) and 24 s (1,000 k-points) on 4 vCPUs (AMD EPYC).", "Together these used 11 vCPU-hours.", "Its runs, timed or not, include those on the perfect crystal."]}}